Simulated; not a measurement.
{"material": "amorphous Ho₀.₈Ta₀.₂O₁.₇ on GaN", "family": "amorphous insulators on GaN and silicon carbide", "design": {"channel": "GaN", "host": "Ho", "guest": "Ta", "share": 0.2, "nitrogen": 0}, "what": "one periodic stack of amorphous Ho₀.₈Ta₀.₂O₁.₇ and GaN(0001), with two interfaces", "formula": "Ga120Ho32Ta8H18N120O77", "method": "Quenched from the melt with the learned potential PET-MAD, and partly relaxed in r²SCAN (our DFT code) with the channel's inner planes held. The barriers use this stack's line-up, HSE06 edges for the channel, and dielectric-dependent PBE0 edges for the vibrating glass. The channel is two mirrored halves, whose backs are capped with hydrogen and face each other across a gap.", "check_against_measurements": {"summary": "Barriers for holes were compared with 18 photoemission values from three groups, mostly of simple oxides on GaN. A change of insulator within one group's values was 0.63 eV off, against 1.03 eV for predicting no change, but among the metal oxides alone it was hardly better than predicting no change. Barriers for electrons failed the same check (1.6 eV off, no better than no change), and oxynitrides, the interface's own dipole and the other properties are unchecked.", "properties": {"barrier for holes": {"bar": "missed, with an error in a change of 0.63 eV, where 0.5 was allowed and predicting no change gives 1.03", "least_change_taken_as_resolved": "0.65 eV"}}, "failed": {"barrier for electrons": "an error in a change of 1.63 eV, against a bar of 0.50 and 1.60 for predicting no change"}}, "caveats": ["The learned potential treated Ho as Y. DFT has Ho with its 4f shell in the core, so the edges leave out any 4f levels.", "The hybrid's gaps of these glasses can miss those of real films by about 2 eV either way. Silica's is 9.9 eV against a measured 8.9 (Afanas'ev and Stesmans, 2000), and MgO's barriers on GaN are 2.3 eV for holes and 0.1 for electrons, against a measured 1.2 and 2.8 (Supardan and colleagues, 2019)."], "caution": "Some of these results are doubtful; see the notes after them.", "quench_ps": 13.8, "barriers_ev": {"electrons": 1.548, "holes": 1.159}, "r2scan_gap_at_one_k_point_ev": 2.421, "largest_force_left_ev_angstrom": 0.052, "structure_from_learned_potential": {"lattice_angstrom": [[9.567, 5.524, 0.0], [-9.567, 5.524, 0.0], [0.0, 0.0, 48.708]], "sites_fractional": [["Ga", 0.9974, 0.4961, 0.5783], ["Ga", 0.1652, 0.8366, 0.5753], ["Ga", 0.001, 0.0063, 0.5749], ["Ga", 0.1694, 0.3344, 0.5769], ["Ga", 0.3279, 0.6676, 0.5759], ["Ga", 0.334, 0.1693, 0.5774], ["Ga", 0.5003, 0.5008, 0.5757], ["Ga", 0.66, 0.8296, 0.5774], ["Ga", 0.4986, 0.9974, 0.5765], ["Ga", 0.6665, 0.3289, 0.5745], ["Ga", 0.838, 0.6694, 0.5739], ["Ga", 0.8309, 0.1624, 0.5748], ["N", 0.161, 0.6655, 0.563], ["N", 0.336, 0.0027, 0.5635], ["N", 0.1702, 0.1698, 0.5624], ["N", 0.3339, 0.5032, 0.5634], ["N", 0.4967, 0.8325, 0.563], ["N", 0.5019, 0.3336, 0.5629], ["N", 0.6674, 0.668, 0.5632], ["N", 0.8266, 0.9944, 0.5628], ["N", 0.6641, 0.163, 0.5626], ["N", 0.8321, 0.4968, 0.5629], ["N", 0.0008, 0.8387, 0.5618], ["N", 0.9995, 0.3308, 0.5636], ["Ga", 0.1656, 0.6662, 0.523], ["Ga", 0.334, 0.0008, 0.5231], ["Ga", 0.1676, 0.1674, 0.5228], ["Ga", 0.3332, 0.5004, 0.523], ["Ga", 0.4998, 0.8333, 0.5229], ["Ga", 0.4998, 0.333, 0.5228], ["Ga", 0.6665, 0.6673, 0.5229], ["Ga", 0.832, 0.9985, 0.5228], ["Ga", 0.666, 0.1658, 0.5224], ["Ga", 0.8338, 0.4994, 0.5227], ["Ga", 0.0006, 0.8345, 0.5222], ["Ga", 0.0005, 0.3335, 0.5233], ["N", 0.0, 0.5, 0.5096], ["N", 0.1667, 0.8333, 0.5096], ["N", 0.0, 0.0, 0.5096], ["N", 0.1667, 0.3333, 0.5096], ["N", 0.3333, 0.6667, 0.5096], ["N", 0.3333, 0.1667, 0.5096], ["N", 0.5, 0.5, 0.5096], ["N", 0.6667, 0.8333, 0.5096], ["N", 0.5, 0.0, 0.5096], ["N", 0.6667, 0.3333, 0.5096], ["N", 0.8333, 0.6667, 0.5096], ["N", 0.8333, 0.1667, 0.5096], ["Ga", 0.0, 0.5, 0.4694], ["Ga", 0.1667, 0.8333, 0.4694], ["Ga", 0.0, 0.0, 0.4694], ["Ga", 0.1667, 0.3333, 0.4694], ["Ga", 0.3333, 0.6667, 0.4694], ["Ga", 0.3333, 0.1667, 0.4694], ["Ga", 0.5, 0.5, 0.4694], ["Ga", 0.6667, 0.8333, 0.4694], ["Ga", 0.5, 0.0, 0.4694], ["Ga", 0.6667, 0.3333, 0.4694], ["Ga", 0.8333, 0.6667, 0.4694], ["Ga", 0.8333, 0.1667, 0.4694], ["N", 0.1667, 0.6667, 0.4562], ["N", 0.3333, 1.0, 0.4562], ["N", 0.1667, 0.1667, 0.4562], ["N", 0.3333, 0.5, 0.4562], ["N", 0.5, 0.8333, 0.4562], ["N", 0.5, 0.3333, 0.4562], ["N", 0.6667, 0.6667, 0.4562], ["N", 0.8333, 1.0, 0.4562], ["N", 0.6667, 0.1667, 0.4562], ["N", 0.8333, 0.5, 0.4562], ["N", 0.0, 0.8333, 0.4562], ["N", 1.0, 0.3333, 0.4562], ["Ga", 0.1667, 0.6667, 0.4161], ["Ga", 0.3333, 1.0, 0.4161], ["Ga", 0.1667, 0.1667, 0.4161], ["Ga", 0.3333, 0.5, 0.4161], ["Ga", 0.5, 0.8333, 0.4161], ["Ga", 0.5, 0.3333, 0.4161], ["Ga", 0.6667, 0.6667, 0.4161], ["Ga", 0.8333, 1.0, 0.4161], ["Ga", 0.6667, 0.1667, 0.4161], ["Ga", 0.8333, 0.5, 0.4161], ["Ga", 0.0, 0.8333, 0.4161], ["Ga", 1.0, 0.3333, 0.4161], ["N", 0.0, 0.5, 0.4029], ["N", 0.1667, 0.8333, 0.4029], ["N", 0.0, 0.0, 0.4029], ["N", 0.1667, 0.3333, 0.4029], ["N", 0.3333, 0.6667, 0.4029], ["N", 0.3333, 0.1667, 0.4029], ["N", 0.5, 0.5, 0.4029], ["N", 0.6667, 0.8333, 0.4029], ["N", 0.5, 0.0, 0.4029], ["N", 0.6667, 0.3333, 0.4029], ["N", 0.8333, 0.6667, 0.4029], ["N", 0.8333, 0.1667, 0.4029], ["Ga", 0.0, 0.5, 0.3627], ["Ga", 0.1667, 0.8333, 0.3627], ["Ga", 0.0, 0.0, 0.3627], ["Ga", 0.1667, 0.3333, 0.3627], ["Ga", 0.3333, 0.6667, 0.3627], ["Ga", 0.3333, 0.1667, 0.3627], ["Ga", 0.5, 0.5, 0.3627], ["Ga", 0.6667, 0.8333, 0.3627], ["Ga", 0.5, 0.0, 0.3627], ["Ga", 0.6667, 0.3333, 0.3627], ["Ga", 0.8333, 0.6667, 0.3627], ["Ga", 0.8333, 0.1667, 0.3627], ["N", 0.1667, 0.6667, 0.3496], ["N", 0.3333, 1.0, 0.3496], ["N", 0.1667, 0.1667, 0.3496], ["N", 0.3333, 0.5, 0.3496], ["N", 0.5, 0.8333, 0.3496], ["N", 0.5, 0.3333, 0.3496], ["N", 0.6667, 0.6667, 0.3496], ["N", 0.8333, 1.0, 0.3496], ["N", 0.6667, 0.1667, 0.3496], ["N", 0.8333, 0.5, 0.3496], ["N", 0.0, 0.8333, 0.3496], ["N", 1.0, 0.3333, 0.3496], ["H", 0.3333, 1.0, 0.3287], ["H", 0.1667, 0.1667, 0.3287], ["H", 0.3333, 0.5, 0.3287], ["H", 0.5, 0.8333, 0.3287], ["H", 0.6667, 0.6667, 0.3287], ["H", 0.6667, 0.1667, 0.3287], ["H", 0.8333, 0.5, 0.3287], ["H", 0.0, 0.8333, 0.3287], ["H", 1.0, 0.3333, 0.3287], ["Ga", 0.0055, 0.5078, 0.9986], ["Ga", 0.1709, 0.8383, 0.0], ["Ga", 0.0046, 0.0026, 0.9993], ["Ga", 0.1698, 0.3345, 0.0064], ["Ga", 0.335, 0.6675, 0.999], ["Ga", 0.344, 0.1712, 0.0018], ["Ga", 0.5059, 0.4985, 0.9983], ["Ga", 0.6708, 0.8378, 0.9979], ["Ga", 0.4997, 0.9992, 0.0015], ["Ga", 0.6799, 0.3424, 0.0], ["Ga", 0.8393, 0.6733, 0.9991], ["Ga", 0.8303, 0.1634, 0.998], ["N", 0.1713, 0.6699, 0.013], ["N", 0.3358, 0.0017, 0.0146], ["N", 0.1721, 0.169, 0.0137], ["N", 0.3385, 0.501, 0.0129], ["N", 0.5028, 0.831, 0.0133], ["N", 0.5108, 0.3393, 0.0138], ["N", 0.6699, 0.6698, 0.0117], ["N", 0.8369, 0.0022, 0.0125], ["N", 0.6696, 0.1701, 0.0129], ["N", 0.8425, 0.509, 0.0137], ["N", 0.0034, 0.8369, 0.0133], ["N", 0.9999, 0.3343, 0.011], ["Ga", 0.1674, 0.6673, 0.0529], ["Ga", 0.3335, 0.9995, 0.0539], ["Ga", 0.1669, 0.165, 0.0541], ["Ga", 0.3362, 0.5022, 0.0536], ["Ga", 0.5008, 0.8327, 0.053], ["Ga", 0.5022, 0.3348, 0.0534], ["Ga", 0.6676, 0.6676, 0.0523], ["Ga", 0.8333, 0.9998, 0.0526], ["Ga", 0.6669, 0.1674, 0.053], ["Ga", 0.8345, 0.5017, 0.0532], ["Ga", 0.0002, 0.8333, 0.0531], ["Ga", 0.9977, 0.3334, 0.0532], ["N", 0.0, 0.5, 0.0665], ["N", 0.1667, 0.8333, 0.0665], ["N", 0.0, 0.0, 0.0665], ["N", 0.1667, 0.3333, 0.0665], ["N", 0.3333, 0.6667, 0.0665], ["N", 0.3333, 0.1667, 0.0665], ["N", 0.5, 0.5, 0.0665], ["N", 0.6667, 0.8333, 0.0665], ["N", 0.5, 0.0, 0.0665], ["N", 0.6667, 0.3333, 0.0665], ["N", 0.8333, 0.6667, 0.0665], ["N", 0.8333, 0.1667, 0.0665], ["Ga", 0.0, 0.5, 0.1066], ["Ga", 0.1667, 0.8333, 0.1066], ["Ga", 0.0, 0.0, 0.1066], ["Ga", 0.1667, 0.3333, 0.1066], ["Ga", 0.3333, 0.6667, 0.1066], ["Ga", 0.3333, 0.1667, 0.1066], ["Ga", 0.5, 0.5, 0.1066], ["Ga", 0.6667, 0.8333, 0.1066], ["Ga", 0.5, 0.0, 0.1066], ["Ga", 0.6667, 0.3333, 0.1066], ["Ga", 0.8333, 0.6667, 0.1066], ["Ga", 0.8333, 0.1667, 0.1066], ["N", 0.1667, 0.6667, 0.1198], ["N", 0.3333, 1.0, 0.1198], ["N", 0.1667, 0.1667, 0.1198], ["N", 0.3333, 0.5, 0.1198], ["N", 0.5, 0.8333, 0.1198], ["N", 0.5, 0.3333, 0.1198], ["N", 0.6667, 0.6667, 0.1198], ["N", 0.8333, 1.0, 0.1198], ["N", 0.6667, 0.1667, 0.1198], ["N", 0.8333, 0.5, 0.1198], ["N", 0.0, 0.8333, 0.1198], ["N", 1.0, 0.3333, 0.1198], ["Ga", 0.1667, 0.6667, 0.16], ["Ga", 0.3333, 1.0, 0.16], ["Ga", 0.1667, 0.1667, 0.16], ["Ga", 0.3333, 0.5, 0.16], ["Ga", 0.5, 0.8333, 0.16], ["Ga", 0.5, 0.3333, 0.16], ["Ga", 0.6667, 0.6667, 0.16], ["Ga", 0.8333, 1.0, 0.16], ["Ga", 0.6667, 0.1667, 0.16], ["Ga", 0.8333, 0.5, 0.16], ["Ga", 0.0, 0.8333, 0.16], ["Ga", 1.0, 0.3333, 0.16], ["N", 0.0, 0.5, 0.1731], ["N", 0.1667, 0.8333, 0.1731], ["N", 0.0, 0.0, 0.1731], ["N", 0.1667, 0.3333, 0.1731], ["N", 0.3333, 0.6667, 0.1731], ["N", 0.3333, 0.1667, 0.1731], ["N", 0.5, 0.5, 0.1731], ["N", 0.6667, 0.8333, 0.1731], ["N", 0.5, 0.0, 0.1731], ["N", 0.6667, 0.3333, 0.1731], ["N", 0.8333, 0.6667, 0.1731], ["N", 0.8333, 0.1667, 0.1731], ["Ga", 0.0, 0.5, 0.2133], ["Ga", 0.1667, 0.8333, 0.2133], ["Ga", 0.0, 0.0, 0.2133], ["Ga", 0.1667, 0.3333, 0.2133], ["Ga", 0.3333, 0.6667, 0.2133], ["Ga", 0.3333, 0.1667, 0.2133], ["Ga", 0.5, 0.5, 0.2133], ["Ga", 0.6667, 0.8333, 0.2133], ["Ga", 0.5, 0.0, 0.2133], ["Ga", 0.6667, 0.3333, 0.2133], ["Ga", 0.8333, 0.6667, 0.2133], ["Ga", 0.8333, 0.1667, 0.2133], ["N", 0.1667, 0.6667, 0.2264], ["N", 0.3333, 1.0, 0.2264], ["N", 0.1667, 0.1667, 0.2264], ["N", 0.3333, 0.5, 0.2264], ["N", 0.5, 0.8333, 0.2264], ["N", 0.5, 0.3333, 0.2264], ["N", 0.6667, 0.6667, 0.2264], ["N", 0.8333, 1.0, 0.2264], ["N", 0.6667, 0.1667, 0.2264], ["N", 0.8333, 0.5, 0.2264], ["N", 0.0, 0.8333, 0.2264], ["N", 1.0, 0.3333, 0.2264], ["H", 0.3333, 1.0, 0.2474], ["H", 0.1667, 0.1667, 0.2474], ["H", 0.3333, 0.5, 0.2474], ["H", 0.5, 0.8333, 0.2474], ["H", 0.6667, 0.6667, 0.2474], ["H", 0.6667, 0.1667, 0.2474], ["H", 0.8333, 0.5, 0.2474], ["H", 0.0, 0.8333, 0.2474], ["H", 1.0, 0.3333, 0.2474], ["O", 0.7376, 0.9832, 0.909], ["O", 0.0138, 0.6358, 0.9128], ["O", 0.1243, 0.4064, 0.7232], ["Ho", 0.787, 0.9973, 0.6938], ["Ho", 0.4411, 0.0449, 0.8895], ["Ho", 0.3218, 0.4719, 0.8122], ["O", 0.5773, 0.0408, 0.7873], ["O", 0.7509, 0.6525, 0.7623], ["Ho", 0.47, 0.2377, 0.7019], ["O", 0.9977, 0.4928, 0.6155], ["O", 0.4652, 0.8437, 0.9167], ["O", 0.0779, 0.9898, 0.8512], ["Ho", 0.1255, 0.6757, 0.6379], ["Ho", 0.9142, 0.6369, 0.7436], ["O", 0.7325, 0.6929, 0.6585], ["O", 0.5371, 0.5171, 0.8044], ["O", 0.6763, 0.3075, 0.6159], ["Ho", 0.2373, 0.9316, 0.754], ["O", 0.2001, 0.8133, 0.8387], ["O", 0.2931, 0.0436, 0.7915], ["O", 0.0384, 0.8688, 0.7323], ["O", 0.6682, 0.7413, 0.8483], ["O", 0.8772, 0.6439, 0.8407], ["O", 0.5095, 0.489, 0.6132], ["Ho", 0.2089, 0.0394, 0.9378], ["O", 0.3298, 0.0064, 0.7116], ["O", 0.7198, 0.4764, 0.9127], ["Ho", 0.0502, 0.8154, 0.8751], ["Ho", 0.3175, 0.0145, 0.6426], ["Ho", 0.4425, 0.8967, 0.7038], ["O", 0.319, 0.6945, 0.6138], ["O", 0.9928, 0.0313, 0.6118], ["O", 0.3874, 0.8542, 0.7511], ["Ta", 0.8699, 0.5525, 0.9394], ["O", 0.856, 0.769, 0.8978], ["O", 0.792, 0.1322, 0.961], ["Ho", 0.5349, 0.3235, 0.9375], ["Ho", 0.996, 0.2006, 0.6382], ["Ho", 0.6844, 0.5039, 0.6326], ["O", 0.8072, 0.1463, 0.613], ["O", 0.3753, 0.2021, 0.9073], ["O", 0.3691, 0.1845, 0.9653], ["Ho", 0.499, 0.6604, 0.9393], ["Ta", 0.1381, 0.2516, 0.7429], ["Ho", 0.8599, 0.3679, 0.7015], ["O", 0.8689, 0.4126, 0.7454], ["O", 0.652, 0.9415, 0.7339], ["O", 0.7786, 0.7996, 0.7099], ["O", 0.0094, 0.5339, 0.9611], ["O", 0.4596, 0.6858, 0.7743], ["O", 0.073, 0.5299, 0.6772], ["O", 0.507, 0.4912, 0.9606], ["O", 0.0515, 0.1323, 0.773], ["Ta", 0.6673, 0.1584, 0.6366], ["Ta", 0.4686, 0.7694, 0.641], ["O", 0.3192, 0.6398, 0.9616], ["O", 0.2556, 0.2021, 0.7267], ["Ho", 0.8802, 0.925, 0.928], ["O", 0.5364, 0.1399, 0.6637], ["O", 0.0975, 0.8609, 0.6638], ["O", 0.5114, 0.9521, 0.8573], ["O", 0.3471, 0.1814, 0.6148], ["Ta", 0.6348, 0.0202, 0.9385], ["Ta", 0.6841, 0.6158, 0.6943], ["O", 0.2964, 0.1636, 0.6702], ["Ho", 0.2286, 0.1754, 0.8726], ["Ta", 0.57, 0.884, 0.7688], ["Ho", 0.1155, 0.0136, 0.6954], ["Ho", 0.3445, 0.3467, 0.6425], ["O", 0.1733, 0.3355, 0.6716], ["O", 0.5955, 0.9012, 0.6691], ["O", 0.9519, 0.0221, 0.667], ["O", 0.1081, 0.7019, 0.766], ["Ho", 0.4011, 0.9914, 0.8244], ["Ta", 0.2217, 0.5092, 0.6884], ["O", 0.5382, 0.3158, 0.7471], ["O", 0.1613, 0.8537, 0.6126], ["O", 0.9739, 0.1062, 0.7223], ["O", 0.0766, 0.0532, 0.9063], ["Ho", 0.0594, 0.6685, 0.8125], ["O", 0.8562, 0.6709, 0.6115], ["O", 0.6719, 0.8433, 0.9592], ["O", 0.6087, 0.8006, 0.6151], ["O", 0.2207, 0.2796, 0.8334], ["O", 0.2347, 0.9008, 0.9051], ["O", 0.1863, 0.5633, 0.8032], ["O", 0.9739, 0.8532, 0.7919], ["O", 0.1813, 0.3341, 0.6144], ["Ho", 0.8853, 0.9116, 0.755], ["O", 0.7256, 0.885, 0.786], ["O", 0.5196, 0.5394, 0.7146], ["O", 0.0258, 0.0161, 0.9625], ["O", 0.338, 0.8211, 0.6599], ["O", 0.5147, 0.002, 0.6167], ["Ho", 0.1273, 0.0644, 0.8103], ["O", 0.1819, 0.8549, 0.9629], ["Ho", 0.245, 0.6103, 0.7583], ["Ho", 0.5233, 0.499, 0.7597], ["Ho", 0.9366, 0.8558, 0.6376], ["O", 0.3828, 0.1242, 0.8533], ["O", 0.533, 0.6248, 0.8974], ["Ho", 0.7518, 0.7124, 0.8111], ["O", 0.6036, 0.1534, 0.9212], ["O", 0.8547, 0.6886, 0.9599], ["O", 0.6584, 0.1924, 0.7145], ["O", 0.8168, 0.2072, 0.6654], ["O", 0.7243, 0.3862, 0.9631], ["O", 0.2751, 0.4049, 0.7668], ["O", 0.8091, 0.5454, 0.7023], ["Ho", 0.6984, 0.5998, 0.877], ["Ho", 0.5932, 0.8372, 0.8777], ["O", 0.5665, 0.4244, 0.671], ["Ho", 0.6658, 0.2361, 0.7574], ["Ho", 0.2249, 0.7372, 0.9349], ["O", 0.4905, 0.9688, 0.9648], ["O", 0.3851, 0.5931, 0.6608], ["O", 0.3263, 0.6662, 0.712]]}, "structure_after_r2scan": {"lattice_angstrom": [[9.567, 5.524, 0.0], [-9.567, 5.524, 0.0], [0.0, 0.0, 48.708]], "sites_fractional": [["Ga", 0.9945, 0.4945, 0.5779], ["Ga", 0.1612, 0.8324, 0.5758], ["Ga", 0.9966, 0.0014, 0.5755], ["Ga", 0.1642, 0.3297, 0.5778], ["Ga", 0.3247, 0.6646, 0.576], ["Ga", 0.3306, 0.1653, 0.5775], ["Ga", 0.4954, 0.4969, 0.5762], ["Ga", 0.6557, 0.8258, 0.578], ["Ga", 0.4964, 0.9957, 0.5763], ["Ga", 0.6648, 0.3273, 0.5747], ["Ga", 0.8329, 0.6654, 0.5739], ["Ga", 0.8287, 0.1607, 0.5751], ["N", 0.1591, 0.6637, 0.5629], ["N", 0.3322, 0.9989, 0.5636], ["N", 0.166, 0.1658, 0.5629], ["N", 0.3292, 0.4989, 0.5639], ["N", 0.4939, 0.83, 0.5632], ["N", 0.499, 0.3307, 0.5632], ["N", 0.6621, 0.6645, 0.5633], ["N", 0.8233, 0.9916, 0.5631], ["N", 0.6622, 0.1615, 0.5627], ["N", 0.8292, 0.4946, 0.5627], ["N", 0.9973, 0.8349, 0.5621], ["N", 0.9969, 0.3286, 0.5636], ["Ga", 0.1654, 0.6662, 0.5231], ["Ga", 0.3333, 0.0002, 0.5233], ["Ga", 0.1669, 0.167, 0.5231], ["Ga", 0.3323, 0.4996, 0.5233], ["Ga", 0.4995, 0.833, 0.523], ["Ga", 0.4996, 0.3328, 0.523], ["Ga", 0.6658, 0.6669, 0.5231], ["Ga", 0.8316, 0.9982, 0.523], ["Ga", 0.666, 0.1658, 0.5224], ["Ga", 0.8335, 0.4991, 0.5227], ["Ga", 0.0002, 0.8342, 0.5225], ["Ga", 0.0004, 0.3333, 0.5234], ["N", 0.0, 0.5, 0.5096], ["N", 0.1667, 0.8333, 0.5096], ["N", 0.0, 0.0, 0.5096], ["N", 0.1667, 0.3333, 0.5096], ["N", 0.3333, 0.6667, 0.5096], ["N", 0.3333, 0.1667, 0.5096], ["N", 0.5, 0.5, 0.5096], ["N", 0.6667, 0.8333, 0.5096], ["N", 0.5, 0.0, 0.5096], ["N", 0.6667, 0.3333, 0.5096], ["N", 0.8333, 0.6667, 0.5096], ["N", 0.8333, 0.1667, 0.5096], ["Ga", 0.0, 0.5, 0.4694], ["Ga", 0.1667, 0.8333, 0.4694], ["Ga", 0.0, 0.0, 0.4694], ["Ga", 0.1667, 0.3333, 0.4694], ["Ga", 0.3333, 0.6667, 0.4694], ["Ga", 0.3333, 0.1667, 0.4694], ["Ga", 0.5, 0.5, 0.4694], ["Ga", 0.6667, 0.8333, 0.4694], ["Ga", 0.5, 0.0, 0.4694], ["Ga", 0.6667, 0.3333, 0.4694], ["Ga", 0.8333, 0.6667, 0.4694], ["Ga", 0.8333, 0.1667, 0.4694], ["N", 0.1667, 0.6667, 0.4562], ["N", 0.3333, 1.0, 0.4562], ["N", 0.1667, 0.1667, 0.4562], ["N", 0.3333, 0.5, 0.4562], ["N", 0.5, 0.8333, 0.4562], ["N", 0.5, 0.3333, 0.4562], ["N", 0.6667, 0.6667, 0.4562], ["N", 0.8333, 1.0, 0.4562], ["N", 0.6667, 0.1667, 0.4562], ["N", 0.8333, 0.5, 0.4562], ["N", 0.0, 0.8333, 0.4562], ["N", 1.0, 0.3333, 0.4562], ["Ga", 0.1667, 0.6667, 0.4161], ["Ga", 0.3333, 1.0, 0.4161], ["Ga", 0.1667, 0.1667, 0.4161], ["Ga", 0.3333, 0.5, 0.4161], ["Ga", 0.5, 0.8333, 0.4161], ["Ga", 0.5, 0.3333, 0.4161], ["Ga", 0.6667, 0.6667, 0.4161], ["Ga", 0.8333, 1.0, 0.4161], ["Ga", 0.6667, 0.1667, 0.4161], ["Ga", 0.8333, 0.5, 0.4161], ["Ga", 0.0, 0.8333, 0.4161], ["Ga", 1.0, 0.3333, 0.4161], ["N", 0.0, 0.5, 0.4029], ["N", 0.1667, 0.8333, 0.4029], ["N", 0.0, 0.0, 0.4029], ["N", 0.1667, 0.3333, 0.4029], ["N", 0.3333, 0.6667, 0.4029], ["N", 0.3333, 0.1667, 0.4029], ["N", 0.5, 0.5, 0.4029], ["N", 0.6667, 0.8333, 0.4029], ["N", 0.5, 0.0, 0.4029], ["N", 0.6667, 0.3333, 0.4029], ["N", 0.8333, 0.6667, 0.4029], ["N", 0.8333, 0.1667, 0.4029], ["Ga", 0.0, 0.5, 0.3627], ["Ga", 0.1667, 0.8333, 0.3627], ["Ga", 0.0, 0.0, 0.3627], ["Ga", 0.1667, 0.3333, 0.3627], ["Ga", 0.3333, 0.6667, 0.3627], ["Ga", 0.3333, 0.1667, 0.3627], ["Ga", 0.5, 0.5, 0.3627], ["Ga", 0.6667, 0.8333, 0.3627], ["Ga", 0.5, 0.0, 0.3627], ["Ga", 0.6667, 0.3333, 0.3627], ["Ga", 0.8333, 0.6667, 0.3627], ["Ga", 0.8333, 0.1667, 0.3627], ["N", 0.1667, 0.6667, 0.3496], ["N", 0.3333, 1.0, 0.3496], ["N", 0.1667, 0.1667, 0.3496], ["N", 0.3333, 0.5, 0.3496], ["N", 0.5, 0.8333, 0.3496], ["N", 0.5, 0.3333, 0.3496], ["N", 0.6667, 0.6667, 0.3496], ["N", 0.8333, 1.0, 0.3496], ["N", 0.6667, 0.1667, 0.3496], ["N", 0.8333, 0.5, 0.3496], ["N", 0.0, 0.8333, 0.3496], ["N", 1.0, 0.3333, 0.3496], ["H", 0.3333, 1.0, 0.3287], ["H", 0.1667, 0.1667, 0.3287], ["H", 0.3333, 0.5, 0.3287], ["H", 0.5, 0.8333, 0.3287], ["H", 0.6667, 0.6667, 0.3287], ["H", 0.6667, 0.1667, 0.3287], ["H", 0.8333, 0.5, 0.3287], ["H", 0.0, 0.8333, 0.3287], ["H", 1.0, 0.3333, 0.3287], ["Ga", 0.0042, 0.5065, 0.9986], ["Ga", 0.1698, 0.8368, 0.9999], ["Ga", 0.0031, 0.0004, 0.9991], ["Ga", 0.1689, 0.3338, 0.0061], ["Ga", 0.3337, 0.6663, 0.9991], ["Ga", 0.3421, 0.1695, 0.0013], ["Ga", 0.5043, 0.4967, 0.9979], ["Ga", 0.6695, 0.8361, 0.9979], ["Ga", 0.4989, 0.998, 0.0015], ["Ga", 0.6778, 0.3401, 0.9998], ["Ga", 0.8382, 0.6718, 0.999], ["Ga", 0.8288, 0.1616, 0.9977], ["N", 0.1701, 0.6686, 0.013], ["N", 0.3349, 0.0006, 0.0143], ["N", 0.1708, 0.1678, 0.0134], ["N", 0.3379, 0.5001, 0.0128], ["N", 0.502, 0.83, 0.0132], ["N", 0.5092, 0.3374, 0.0134], ["N", 0.6688, 0.6681, 0.0115], ["N", 0.8357, 0.0009, 0.0123], ["N", 0.6689, 0.1689, 0.0128], ["N", 0.8406, 0.5071, 0.0134], ["N", 0.0024, 0.835, 0.0132], ["N", 0.9986, 0.3329, 0.0109], ["Ga", 0.1673, 0.6673, 0.0529], ["Ga", 0.3333, 0.9995, 0.0537], ["Ga", 0.1669, 0.1648, 0.0538], ["Ga", 0.3362, 0.5021, 0.0535], ["Ga", 0.5007, 0.8326, 0.0529], ["Ga", 0.5019, 0.3346, 0.0531], ["Ga", 0.6673, 0.6673, 0.0522], ["Ga", 0.8331, 0.9996, 0.0525], ["Ga", 0.6668, 0.1672, 0.0529], ["Ga", 0.8341, 0.5016, 0.0531], ["Ga", 0.0001, 0.833, 0.053], ["Ga", 0.9974, 0.3331, 0.053], ["N", 0.0, 0.5, 0.0665], ["N", 0.1667, 0.8333, 0.0665], ["N", 0.0, 0.0, 0.0665], ["N", 0.1667, 0.3333, 0.0665], ["N", 0.3333, 0.6667, 0.0665], ["N", 0.3333, 0.1667, 0.0665], ["N", 0.5, 0.5, 0.0665], ["N", 0.6667, 0.8333, 0.0665], ["N", 0.5, 0.0, 0.0665], ["N", 0.6667, 0.3333, 0.0665], ["N", 0.8333, 0.6667, 0.0665], ["N", 0.8333, 0.1667, 0.0665], ["Ga", 0.0, 0.5, 0.1066], ["Ga", 0.1667, 0.8333, 0.1066], ["Ga", 0.0, 0.0, 0.1066], ["Ga", 0.1667, 0.3333, 0.1066], ["Ga", 0.3333, 0.6667, 0.1066], ["Ga", 0.3333, 0.1667, 0.1066], ["Ga", 0.5, 0.5, 0.1066], ["Ga", 0.6667, 0.8333, 0.1066], ["Ga", 0.5, 0.0, 0.1066], ["Ga", 0.6667, 0.3333, 0.1066], ["Ga", 0.8333, 0.6667, 0.1066], ["Ga", 0.8333, 0.1667, 0.1066], ["N", 0.1667, 0.6667, 0.1198], ["N", 0.3333, 1.0, 0.1198], ["N", 0.1667, 0.1667, 0.1198], ["N", 0.3333, 0.5, 0.1198], ["N", 0.5, 0.8333, 0.1198], ["N", 0.5, 0.3333, 0.1198], ["N", 0.6667, 0.6667, 0.1198], ["N", 0.8333, 1.0, 0.1198], ["N", 0.6667, 0.1667, 0.1198], ["N", 0.8333, 0.5, 0.1198], ["N", 0.0, 0.8333, 0.1198], ["N", 1.0, 0.3333, 0.1198], ["Ga", 0.1667, 0.6667, 0.16], ["Ga", 0.3333, 1.0, 0.16], ["Ga", 0.1667, 0.1667, 0.16], ["Ga", 0.3333, 0.5, 0.16], ["Ga", 0.5, 0.8333, 0.16], ["Ga", 0.5, 0.3333, 0.16], ["Ga", 0.6667, 0.6667, 0.16], ["Ga", 0.8333, 1.0, 0.16], ["Ga", 0.6667, 0.1667, 0.16], ["Ga", 0.8333, 0.5, 0.16], ["Ga", 0.0, 0.8333, 0.16], ["Ga", 1.0, 0.3333, 0.16], ["N", 0.0, 0.5, 0.1731], ["N", 0.1667, 0.8333, 0.1731], ["N", 0.0, 0.0, 0.1731], ["N", 0.1667, 0.3333, 0.1731], ["N", 0.3333, 0.6667, 0.1731], ["N", 0.3333, 0.1667, 0.1731], ["N", 0.5, 0.5, 0.1731], ["N", 0.6667, 0.8333, 0.1731], ["N", 0.5, 0.0, 0.1731], ["N", 0.6667, 0.3333, 0.1731], ["N", 0.8333, 0.6667, 0.1731], ["N", 0.8333, 0.1667, 0.1731], ["Ga", 0.0, 0.5, 0.2133], ["Ga", 0.1667, 0.8333, 0.2133], ["Ga", 0.0, 0.0, 0.2133], ["Ga", 0.1667, 0.3333, 0.2133], ["Ga", 0.3333, 0.6667, 0.2133], ["Ga", 0.3333, 0.1667, 0.2133], ["Ga", 0.5, 0.5, 0.2133], ["Ga", 0.6667, 0.8333, 0.2133], ["Ga", 0.5, 0.0, 0.2133], ["Ga", 0.6667, 0.3333, 0.2133], ["Ga", 0.8333, 0.6667, 0.2133], ["Ga", 0.8333, 0.1667, 0.2133], ["N", 0.1667, 0.6667, 0.2264], ["N", 0.3333, 1.0, 0.2264], ["N", 0.1667, 0.1667, 0.2264], ["N", 0.3333, 0.5, 0.2264], ["N", 0.5, 0.8333, 0.2264], ["N", 0.5, 0.3333, 0.2264], ["N", 0.6667, 0.6667, 0.2264], ["N", 0.8333, 1.0, 0.2264], ["N", 0.6667, 0.1667, 0.2264], ["N", 0.8333, 0.5, 0.2264], ["N", 0.0, 0.8333, 0.2264], ["N", 1.0, 0.3333, 0.2264], ["H", 0.3333, 1.0, 0.2474], ["H", 0.1667, 0.1667, 0.2474], ["H", 0.3333, 0.5, 0.2474], ["H", 0.5, 0.8333, 0.2474], ["H", 0.6667, 0.6667, 0.2474], ["H", 0.6667, 0.1667, 0.2474], ["H", 0.8333, 0.5, 0.2474], ["H", 0.0, 0.8333, 0.2474], ["H", 1.0, 0.3333, 0.2474], ["O", 0.7336, 0.9768, 0.9087], ["O", 0.0066, 0.6227, 0.9125], ["O", 0.0976, 0.3802, 0.723], ["Ho", 0.772, 0.9613, 0.6945], ["Ho", 0.4303, 0.0293, 0.89], ["Ho", 0.2941, 0.4435, 0.8112], ["O", 0.5547, 0.0142, 0.786], ["O", 0.7339, 0.6218, 0.7642], ["Ho", 0.4578, 0.2181, 0.7022], ["O", 0.9913, 0.4939, 0.6148], ["O", 0.4611, 0.8408, 0.917], ["O", 0.065, 0.967, 0.8527], ["Ho", 0.1213, 0.6657, 0.6389], ["Ho", 0.8962, 0.6148, 0.7437], ["O", 0.7289, 0.6802, 0.66], ["O", 0.5124, 0.5014, 0.8051], ["O", 0.6741, 0.3075, 0.6161], ["Ho", 0.2218, 0.9076, 0.7542], ["O", 0.1806, 0.7847, 0.8387], ["O", 0.2707, 0.0096, 0.7926], ["O", 0.0254, 0.8478, 0.7329], ["O", 0.6653, 0.7361, 0.8488], ["O", 0.8603, 0.6251, 0.841], ["O", 0.4956, 0.4784, 0.6139], ["Ho", 0.2028, 0.0325, 0.9376], ["O", 0.3183, 0.9882, 0.7121], ["O", 0.7118, 0.4717, 0.9126], ["Ho", 0.0447, 0.7919, 0.8748], ["Ho", 0.3147, 0.0038, 0.6424], ["Ho", 0.4239, 0.8684, 0.7042], ["O", 0.3106, 0.6841, 0.6139], ["O", 0.9818, 0.0142, 0.6127], ["O", 0.3625, 0.8243, 0.7505], ["Ta", 0.8618, 0.5447, 0.9395], ["O", 0.8596, 0.7654, 0.8983], ["O", 0.7902, 0.13, 0.9606], ["Ho", 0.527, 0.3177, 0.9366], ["Ho", 0.9828, 0.1771, 0.6395], ["Ho", 0.671, 0.4956, 0.6329], ["O", 0.8054, 0.1445, 0.6131], ["O", 0.3691, 0.1885, 0.9067], ["O", 0.3627, 0.1793, 0.9645], ["Ho", 0.4955, 0.6589, 0.9396], ["Ta", 0.1167, 0.2256, 0.743], ["Ho", 0.8479, 0.344, 0.7032], ["O", 0.8497, 0.3912, 0.7468], ["O", 0.6231, 0.9171, 0.7319], ["O", 0.7658, 0.7729, 0.7124], ["O", 0.0058, 0.5316, 0.9611], ["O", 0.436, 0.6602, 0.7731], ["O", 0.0566, 0.5067, 0.6763], ["O", 0.502, 0.4874, 0.9601], ["O", 0.0417, 0.1042, 0.7734], ["Ta", 0.6626, 0.1552, 0.6363], ["Ta", 0.4573, 0.7466, 0.6419], ["O", 0.3158, 0.6382, 0.9617], ["O", 0.2352, 0.1818, 0.7257], ["Ho", 0.8782, 0.9226, 0.9274], ["O", 0.5303, 0.1326, 0.6634], ["O", 0.0932, 0.8407, 0.6644], ["O", 0.496, 0.9329, 0.8579], ["O", 0.3392, 0.17, 0.615], ["Ta", 0.6321, 0.0173, 0.9382], ["Ta", 0.6699, 0.5908, 0.6948], ["O", 0.2856, 0.1437, 0.6702], ["Ho", 0.2155, 0.1548, 0.8725], ["Ta", 0.548, 0.8584, 0.7673], ["Ho", 0.1083, 0.9904, 0.6955], ["Ho", 0.3307, 0.328, 0.6428], ["O", 0.1573, 0.3092, 0.6719], ["O", 0.5781, 0.8659, 0.6715], ["O", 0.9435, 0.9985, 0.6682], ["O", 0.0883, 0.6803, 0.7663], ["Ho", 0.3803, 0.9611, 0.8252], ["Ta", 0.2007, 0.482, 0.6884], ["O", 0.5153, 0.2935, 0.748], ["O", 0.1511, 0.8426, 0.6133], ["O", 0.9464, 0.082, 0.7243], ["O", 0.0726, 0.0588, 0.9074], ["Ho", 0.0371, 0.6462, 0.8119], ["O", 0.8382, 0.6621, 0.6113], ["O", 0.6677, 0.8394, 0.9592], ["O", 0.5999, 0.7913, 0.6155], ["O", 0.2029, 0.2525, 0.8328], ["O", 0.2231, 0.8891, 0.9052], ["O", 0.1615, 0.5382, 0.8027], ["O", 0.9529, 0.8288, 0.7934], ["O", 0.1661, 0.3161, 0.6153], ["Ho", 0.8751, 0.8901, 0.7564], ["O", 0.7032, 0.8557, 0.784], ["O", 0.5071, 0.5206, 0.7157], ["O", 0.021, 0.0067, 0.9623], ["O", 0.3352, 0.8114, 0.6592], ["O", 0.5112, 0.0043, 0.616], ["Ho", 0.1113, 0.0368, 0.8115], ["O", 0.179, 0.8496, 0.9626], ["Ho", 0.2223, 0.5852, 0.7582], ["Ho", 0.5057, 0.4789, 0.7604], ["Ho", 0.935, 0.8403, 0.638], ["O", 0.3612, 0.0931, 0.8534], ["O", 0.5348, 0.626, 0.8983], ["Ho", 0.731, 0.6894, 0.8114], ["O", 0.599, 0.1477, 0.9202], ["O", 0.8493, 0.682, 0.9598], ["O", 0.6416, 0.1824, 0.7152], ["O", 0.8038, 0.1859, 0.6661], ["O", 0.7166, 0.3794, 0.9625], ["O", 0.2531, 0.3822, 0.7665], ["O", 0.794, 0.5195, 0.703], ["Ho", 0.6984, 0.6001, 0.8778], ["Ho", 0.5894, 0.8299, 0.8781], ["O", 0.5509, 0.4104, 0.6711], ["Ho", 0.6457, 0.2168, 0.7576], ["Ho", 0.2134, 0.7258, 0.9351], ["O", 0.4907, 0.9701, 0.9648], ["O", 0.3642, 0.5676, 0.6605], ["O", 0.3034, 0.6403, 0.7117]]}, "definitions": "The barrier for holes is the channel's valence edge less the insulator's, and that for electrons is the insulator's conduction edge less the channel's. By our own rule, the glass's valence edge passes over one filled level for every 20 anions, which in oxides usually puts it 0.2 to 0.7 eV under the highest, and with nitrogen can put it further. Its conduction edge passes over up to as many empty levels that are spread over fewer than ten atoms.", "notes_on_the_results": {"known_limit": "Against 12 measured cases on GaN and SiC, ten of this method's conduction edges were within about 0.8 eV, as often high as low. MgO's was about 3 eV too low, and that of an oxide of Al and Ti 1.5 eV too high. So a change in the barrier for electrons between insulators was no better than predicting none. Where our DFT code holds a lanthanide's 4f shell in the core, it uses pslibrary's PAW files with an added f projector. That projector was set by agreement with VASP, so a repeat in VASP isn't wholly independent. "}, "run_times": ["r²SCAN and HSE06 on the channel's crystal in our DFT code (4 atoms): 11 s on 16 vCPUs (Intel Xeon).", "melt, quench and vibrations of the glass with PET-MAD, 6 runs (97 atoms): 1,754 to 2,064 s each on 4 vCPUs (AMD EPYC).", "r²SCAN relaxation of the glass in our DFT code, 6 runs (97 atoms): 87 to 272 s each on 16 vCPUs (AMD EPYC).", "levels of the glass in our DFT code, once with HSE06 and twice with dielectric-dependent PBE0, 6 runs (97 atoms): 202 to 281 s each on 16 vCPUs (AMD EPYC).", "melt and quench of the insulator on the channel with PET-MAD, 10 runs (285 atoms): 1,147 to 1,678 s each on 16 vCPUs (AMD EPYC).", "r²SCAN relaxation of the stack in our DFT code, 10 runs (375 atoms): 529 to 1,719 s each on 16 vCPUs (AMD EPYC, Intel Xeon)."]}